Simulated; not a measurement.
{"formula": "Sr5Mg4Ag", "space_group": "P4/mmm", "property": "plasma frequency and Fermi velocity", "method": {"name": "r²SCAN", "program": "The DFT code and BoltzTraP2 26.3.1", "known_error": "In our tests on 28 metals, its plasma frequencies missed the measured ones by 13% in the median and were mostly too high, most of all in the magnets Fe and FeSn, at 1.7 and 2.6 times the measured."}, "notes": ["BoltzTraP2 interpolated the bands from 2760 irreducible k-points. The sums over the Fermi surface are at 300 K, without spin–orbit coupling. The plasma frequency is Drude's, unscreened. All electrons are taken to have one mean free path λ, which isn't calculated. Correlations that make electrons heavier are left out."], "values": {"plasma_frequency_eV": 4.23, "rms_fermi_velocity_1e5_m_per_s": 5.17, "resistivity_times_mean_free_path_1e-16_ohm_m2": 16.6, "lowest_plasma_frequency_eV": 4.05, "highest_plasma_frequency_eV": 4.31, "resistivity_times_mean_free_path_along_best_axis_1e-16_ohm_m2": 15.9, "resistivity_times_mean_free_path_along_worst_axis_1e-16_ohm_m2": 18.2}, "structure": {"cell": {"a": 4.087, "c": 21.123}, "sites": [["Sr", "1a", 0, 0, 0], ["Sr", "2g", 0, 0, 0.2057], ["Sr", "2g", 0, 0, 0.4115], ["Mg", "2h", 0.5, 0.5, 0.1031], ["Mg", "2h", 0.5, 0.5, 0.3071], ["Ag", "1d", 0.5, 0.5, 0.5]], "relaxed_in": "r²SCAN", "starting_structure": "a calculated one from the Alexandria database"}, "ground_state": {"method": "r²SCAN", "program": "dft", "energy_above_hull_meV_per_atom": 51, "magnetic_order": "none"}, "notes_on_the_results": {"notes": ["The plasma frequency is 4.31 eV in the ab plane and 4.05 along c, with a root mean square of 4.23. On their own k-mesh, these sums have 0.90 states per eV and atom at the Fermi level.", "The resistivity times λ is 15.9 × 10⁻¹⁶ Ω m² in the ab plane and 18.2 along c, with a harmonic mean of 16.6."]}, "run_times": {"this_property": ["r²SCAN single point with band energies (10 atoms, 128 k-points, bands at 40 k-points): 14 s on 4 vCPUs (AMD EPYC).", "r²SCAN single point with band energies, 11 runs (10 atoms, 128 k-points): from 12 s (bands at 77 k-points) to 47 s (bands at 1,380 k-points) on 16 vCPUs, summing to 4.5 min.", "BoltzTraP2, band interpolation and Boltzmann transport, 6 runs (10 atoms): from 5 s (11 bands, 40 irreducible k-points) to 55 s (11 bands, 2,760 irreducible k-points) on 4 vCPUs (AMD EPYC), summing to 99 s.", "Together these used 80 vCPU-minutes."]}}